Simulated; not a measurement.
{"formula": "RbNa2Np2O7", "space_group": "I4/mmm", "property": "refractive index and optical absorption", "method": {"name": "r²SCAN by independent particles, moved to HSE06's gap, without excitons, local fields, phonons or spin–orbit coupling", "program": "dft", "known_error": "In our test on PbTe, whose gap spin–orbit coupling nearly closes, this method falsely made it a solar cell of 28% efficiency."}, "notes": ["Spin–orbit coupling, which is left out, splits a partly filled f shell, and may change the gap and this spectrum markedly.", "The onsets share the error of HSE06's gap. We have no test on such magnets, and in our tests on four magnetic dioxides of actinides HSE06 missed the measured gap by 0.3 eV on average.", "The remaining notes are on the crystal's structure and ground state.", "A partly filled 5f shell has several states in r²SCAN, and a calculation can end in one that is up to 0.1 eV per atom above the lowest, with another gap and another ranking of the magnetic orders.", "The ground state's moments on neptunium are the spins alone, without the orbital moments that spin–orbit coupling brings. The real moments on neptunium, and their order, may be quite different, or they may vanish.", "r²SCAN puts the filled 5f levels of neptunium too high and the empty ones too low, so the real gap may be much wider than r²SCAN's, as it was by 1.5 to 2 eV in our tests of three dioxides.", "The ground state's two gaps alone don't show whether spin–orbit coupling has inverted the bands.", "With spin–orbit coupling a gap in r²SCAN is usually too narrow, unless the bands are inverted, so it needn't be nearer the real one than the gap without.", "r²SCAN can choose the wrong magnetic order, or give one to a crystal that really has none."], "caution": "Some of these results are doubtful; see the notes after them.", "values": {"refractive_index_at_long_wavelengths": 2.0, "electronic_permittivity": 3.98, "refractive_index_at_589_nm": 2.06, "refractive_index_at_589_nm_by_polarisation": {"across c": 2.09, "along c": 2.0}, "birefringence_at_long_wavelengths": 0.051, "birefringence_at_589_nm": 0.086, "abbe_number": 18, "onset_of_direct_absorption_at_1_per_μm_eV": 3.18, "onset_above_band_gap_eV": 0.17, "onset_of_direct_absorption_at_10_per_μm_eV": 3.54, "direct_absorption_at_589_nm_per_μm": 0, "efficiency_of_an_ideal_solar_cell_0.5_μm_thick_by_direct_absorption_percent": 2.3}, "structure": {"cell": {"a": 4.316, "c": 19.406}, "sites": [["Rb", "2a", 0, 0, 0], ["Na", "4d", 0, 0.5, 0.25], ["Np", "4e", 0, 0, 0.3897], ["O", "2b", 0, 0, 0.5], ["O", "4e", 0, 0, 0.2889], ["O", "8g", 0, 0.5, 0.1104]], "relaxed_in": "r²SCAN", "starting_structure": "a calculated one from the Alexandria database"}, "ground_state": {"method": "r²SCAN", "program": "dft", "energy_above_hull_meV_per_atom": 58, "magnetic_order": "ferrimagnetic"}, "notes_on_the_results": {"notes": ["Spin–orbit coupling takes much of r²SCAN's gap, so this spectrum, which lacks it, may be far from the real one.", "Every transition is moved up by 2.42 eV, which makes the least direct gap 3.18 eV, as in HSE06. The band gap in HSE06 is 3.01 eV, and without a phonon or the flip of a spin nothing is absorbed between the two.", "The transition across r²SCAN's least direct gap is forbidden or nearly so: its Kane energy 2|p|²/m is under 0.01 eV. The first transition at that point whose mean Kane energy is 1 eV or more lies 1.66 eV higher.", "The polarisations' onsets lie close together: their spread, from where one reaches 1 per μm to where all do, is 0.02 eV.", "Up to 10 eV, the mean ε₂, smoothed by 0.1 eV, has 5 peaks, of which the lowest in energy and the most prominent are 2.4 at 3.6 eV, 4.4 at 5.7 eV, 4.9 at 7.6 eV and 4.4 at 9.2 eV.", "Sunlight (AM1.5G) offers 1.8 mA/cm² above the band gap of 3.01 eV, of which a film 500 nm thick on a mirror, with no reflection at its front, absorbs 0.9 by direct transitions. With only the radiative loss of a perfect absorber with that gap, a film's efficiency would be 2.3%. That is as uncertain as the absorption near the edge.", "The shift exceeds the gap that it corrects, so the strength of the absorption near the edge is uncertain. Where that absorption is strong, the index is uncertain too, even at long wavelengths. In a magnet one shift for all transitions is crude, and those within an ion's own shell, which colour many such crystals, are missing. Its magnetic order, with its orbitals, has less symmetry than the given structure, and so adds to any difference between polarisations. Domains, or warmth, would average that part out. With Np, spin–orbit coupling could lower the edge by anything from almost nothing to about 1.2 eV, and no value from this spectrum is corrected for that. If p, d or f levels of Np form a band edge, spin–orbit coupling mixes them, which can brighten a weak or forbidden transition, though not one that parity forbids. r²SCAN misplaces the f levels of Np, so the transitions from or to them are unreliable.", "The remaining notes are on the crystal's structure and ground state.", "In its magnetic order, a distortion shifts atoms by up to 0.10 Å, which is averaged out in the structure that is given."]}, "run_times": {"this_property": ["HSE06 single point with band energies (24 atoms, 36 k-points, bands at 5 k-points, spin-polarised): 9.1 min on 16 vCPUs (Intel Xeon).", "HSE06 single point with band energies (24 atoms, 36 k-points, bands at 5 k-points, spin-polarised): 6.7 min on 32 vCPUs (Intel Xeon).", "PBEsol+U single point, 2 runs (24 atoms, 15 k-points, spin-polarised): 41 to 73 s each on 4 vCPUs (Intel Xeon).", "PBEsol+U search for the lowest filling of the orbitals (24 atoms, 15 k-points, spin-polarised, light settings): 5.8 min on 4 vCPUs (Intel Xeon).", "r²SCAN single point with independent-particle optics, 2 runs (24 atoms, 100 k-points, spin-polarised): 24 s (1 k-point for the optics, 80 empty bands) and 16 min (124 empty bands, k·p interpolation between the k-points) on 16 vCPUs.", "Together these used 11 vCPU-hours."]}}